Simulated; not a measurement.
{"formula": "K6YbBr8", "space_group": "Fm-3m", "property": "refractive index and optical absorption", "method": {"name": "r²SCAN with spin–orbit coupling, by independent particles, with the shift that would give HSE06's gap without the coupling, and without excitons, local fields or phonons", "program": "dft"}, "notes": ["Optical spectrum by independent particles, in the DFT code with r²SCAN and spin–orbit coupling, on the structure that r²SCAN+rVV10 relaxed, without excitons, local fields or phonons. Each transition is smeared by 0.1 eV, which limits how well an onset is placed.", "The remaining notes are on the crystal's structure and ground state.", "r²SCAN binds trivalent Yb too weakly, by about 0.6 eV for each Yb atom beyond its usual error, and divalent YbCl₂ by 0.4, in our tests against measurement.", "r²SCAN puts ytterbium's filled 4f states too high, so the real gap may be much wider than r²SCAN's.", "The ground state's two gaps alone don't show whether spin–orbit coupling has inverted the bands.", "With spin–orbit coupling a gap in r²SCAN+rVV10 is usually too narrow, unless the bands are inverted, so it needn't be nearer the real one than the gap without."], "caution": "Some of these results are doubtful; see the notes after them.", "structure": {"cell": {"a": 12.995}, "sites": [["K", "24d", 0, 0.25, 0.25], ["Yb", "4a", 0, 0, 0], ["Br", "8c", 0.25, 0.25, 0.25], ["Br", "24e", 0.2238, 0, 0]], "relaxed_in": "r²SCAN+rVV10", "starting_structure": "a guess, made by putting other elements into another crystal's structure, and relaxing or resizing it with learned potentials"}, "values": {"refractive_index_at_589_nm": null, "onset_of_direct_absorption_at_1_per_μm_eV": null}, "ground_state": {"method": "r²SCAN+rVV10", "program": "dft", "energy_above_hull_meV_per_atom": 10, "magnetic_order": "none"}, "notes_on_the_results": {"notes": ["Since the unshifted direct gap with the coupling is so narrow, none of the figures in these notes is given as a value.", "Every transition is moved up by 2.11 eV, which without the coupling would make the least direct gap 2.78 eV, as in HSE06. The coupling narrows r²SCAN's least direct gap by 0.55 eV, to 0.12 eV, which the shift makes 2.23 eV. The band gap is taken as 2.23 eV too, since the change in r²SCAN's would leave the one in HSE06 at 2.26 eV, above that direct gap.", "Averaged over polarisations, absorption reaches 1 per μm (10⁴ cm⁻¹) at 3.31 eV, which is 1.07 eV above the band gap of 2.23 eV, and 10 per μm at 7.67 eV. At 589 nm (2.10 eV) there is none. Direct absorption that is under 1 per μm, but can still matter in a thick piece, begins at the least direct gap of 2.23 eV.", "Up to 9 eV, the mean ε₂, smoothed by 0.1 eV, has peaks of 0.32 at 3.7 eV, 0.23 at 5.0 eV and 0.19 at 6.4 eV.", "With the ions held, the mean permittivity is 2.48 in the static limit, for a long-wave index of 1.58. At 589 nm the refractive index is 1.62. The index rises by 0.0006 from 656 to 486 nm, for an Abbe number of 961.2, which doesn't count, since the crystal absorbs at or near those wavelengths.", "Sunlight (AM1.5G) offers 10.1 mA/cm² above the band gap of 2.23 eV, of which a film 500 nm thick on a mirror, with no reflection at its front, absorbs 4.7. With only the radiative loss of a perfect absorber with that gap, the film's efficiency would be 8.3%.", "Without the coupling, by the same functional and shift, absorption would reach 1 per μm at 3.84 eV, which is 1.06 eV above its band gap of 2.78 eV; the index at 589 nm would be 1.59; the Abbe number would be 33.4; the film's efficiency would be 1.8%.", "The shift exceeds the unshifted direct gap with the coupling, so the strength of the absorption near the edge is uncertain. With the coupling the unshifted direct gap is under 0.15 eV. In this sum one k-point at so narrow a gap stands for its whole cell of the mesh, or is missed, so the absorption near the edge and the permittivity can be out several times over. r²SCAN misplaces the f levels of Yb, so the transitions from or to them are unreliable."], "on_the_method": {"known_error": "Our tests don't cover a spectrum that fails its checks."}}, "run_times": {"this_property": ["r²SCAN single point, 2 runs (15 atoms): 8 s (16 k-points) and 13 s (4×4×4 k-mesh) on 4 vCPUs (Intel Xeon).", "r²SCAN single point with band energies, 2 runs (15 atoms, 4×4×4 k-mesh): 16 s (bands at 2 k-points) and 27 s (bands at 20 k-points) on 4 vCPUs (Intel Xeon).", "HSE06 single point with band energies (15 atoms, 3×3×3 k-mesh, bands at 3 k-points): 95 s on 16 vCPUs (Intel Xeon).", "r²SCAN+SOC single point with band energies (15 atoms, 3×3×3 k-mesh, with a search for the band edges over many further k-points): 11 s on 16 vCPUs (Intel Xeon).", "r²SCAN+SOC single point with independent-particle optics (15 atoms, 4×4×4 k-mesh, 16×16×16 k-mesh for the optics, 196 empty bands): 43 min on 32 vCPUs (Intel Xeon).", "r²SCAN single point with independent-particle optics (15 atoms, 4×4×4 k-mesh, 16×16×16 k-mesh for the optics, 165 bands): 1.7 min on 16 vCPUs (Intel Xeon).", "r²SCAN single point with independent-particle optics (15 atoms, 4×4×4 k-mesh, 165 bands, k·p interpolation between the k-points): 83 s on 4 vCPUs (Intel Xeon).", "Together these used 24 vCPU-hours."]}}